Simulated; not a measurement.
{"formula": "Sr2ZnBiN", "space_group": "P2_1/m", "property": "relaxed structure and formation energy", "method": {"name": "r²SCAN+rVV10", "program": "our DFT code", "known_error": "On compounds with a large volume per atom in our tests, it missed measured formation enthalpies by 0.06 eV per atom and volumes by 1.7% on average. Its competing phases and elements may have used any of our builds. Put on one zero, their energies agreed within 0.13 meV per atom in nine of ten, but about one magnetic run in fifty ended in another state."}, "notes": ["A learned potential took the relaxation's first steps, and DFT finished it. No distortion of lower symmetry was looked for, except any that an order of spins or orbitals brings, so the crystal may be unstable against one.", "The values with spin–orbit coupling rest on a further run, with no atom moved. All the others leave it out. In our tests on six compounds, our DFT code and VASP differed by 0.01 eV per atom on average in the coupling's effect on the formation energy.", "The hull is built from a list of measured and predicted phases of these elements, in the same method. Most of those were relaxed by a learned potential and then loosely by DFT, which in a few left the potential's cell as it was.", "Without spin–orbit coupling, which lowers free atoms of Tl, Pb, Bi and Po, the cohesive energy is too high.", "A label such as Sr1 counts that element's sites, in the structure's order.", "Our list of phases has no other structure of this formula, so none was compared.", "Without spin–orbit coupling, the gap in r²SCAN+rVV10 of a compound of Pb, Bi or Po can be far wider than the real one, as it is in PbTe and Bi₂Te₃.", "With spin–orbit coupling a gap in r²SCAN+rVV10 is usually too narrow, so it needn't be nearer the real one than the gap without."], "caution": "Some of these results are doubtful; see the notes after them.", "structure": {"cell": {"a": 7.15, "b": 4.231, "c": 8.881, "beta": 108.7}, "sites": [["Sr", "2e", 0.1925, 0.25, 0.3654], ["Sr", "2e", 0.1936, 0.25, 0.969], ["Zn", "2e", 0.555, 0.25, 0.7622], ["Bi", "2e", 0.686, 0.25, 0.303], ["N", "2e", 0.834, 0.25, 0.8332]], "relaxed_in": "r²SCAN+rVV10", "before_relaxation": {"source": "a guess, made by putting other elements into another crystal's structure, and relaxing or resizing it with learned potentials", "space_group": "P2_1/m", "cell": {"a": 7.197, "b": 4.22, "c": 8.972, "beta": 108.59}, "sites": [["Sr", "2e", 0.1886, 0.25, 0.3649], ["Sr", "2e", 0.1929, 0.25, 0.9693], ["Zn", "2e", 0.5586, 0.25, 0.761], ["Bi", "2e", 0.6821, 0.25, 0.3029], ["N", "2e", 0.8351, 0.25, 0.8337]]}}, "values": {"formation_energy_eV_per_atom": -0.855, "energy_above_hull_meV_per_atom": 0, "cohesive_energy_eV_per_atom": 3.44, "band_gap_eV": 0.46, "gap_is_direct": false, "least_direct_gap_eV": 0.58, "density_g_per_cm3": 6.05, "volume_Å3_per_atom": 25.45, "magnetic_order": "none", "formation_energy_with_spin_orbit_eV_per_atom": -0.841, "band_gap_with_spin_orbit_eV": 0.36, "least_direct_gap_with_spin_orbit_eV": 0.51, "dimensions_of_bonding": 3, "is_polar": false, "nearest_neighbours_Å": {"Zn–N": 1.89, "Sr–N": 2.46, "Zn–Bi": 2.67}, "neighbours": {"Sr1": "2 N at 2.72 Å (102° apart), 2 Zn at 3.21 Å and 3 Bi (1 at 3.48 and 2 at 3.50 Å) [1 more Bi at 3.74 Å]", "Sr2": "3 N (1 at 2.46 and 2 at 2.80 Å), 2 Zn at 3.26 Å, 2 Bi at 3.52 Å and 1 Sr at 3.52 Å [1 more Bi at 3.81 Å]", "Zn": "1 N at 1.89 Å, 2 Bi at 2.67 Å and 4 Sr (2 at 3.21 and 2 at 3.26 Å)", "Bi": "2 Zn at 2.67 Å (105° apart) and 5 Sr (1 at 3.48, 2 at 3.50 and 2 at 3.52 Å) [2 more Sr at 3.74 to 3.81 Å]", "N": "1 Zn at 1.89 Å and 5 Sr (1 at 2.46, 2 at 2.72 and 2 at 2.80 Å) [NZnSr₅ octahedron, uneven bonds, angles 79 to 102°]"}, "lowest_mixture_of_other_formulas": [{"formula": "Sr3BiN", "space_group": "Pm-3m", "share_of_atoms": 0.333, "formation_energy_eV_per_atom": -1.11, "structure_is_from": "the Materials Project"}, {"formula": "Sr2ZnBi2", "space_group": "Ibam", "share_of_atoms": 0.333, "formation_energy_eV_per_atom": -0.861, "structure_is_by_analogy": true}, {"formula": "SrZn2N2", "space_group": "P-3m1", "share_of_atoms": 0.333, "formation_energy_eV_per_atom": -0.487, "structure_is_from": "the Materials Project"}], "energy_above_that_mixture_meV_per_atom": -35}, "notes_on_the_results": {"notes": ["With a gap as narrow as this crystal's, r²SCAN+rVV10 can put the wrong valley lowest, as it does in Ge.", "Through its 2 N, Sr1 shares an edge with 1 Sr, and corners with 6 Sr (Sr–N–Sr 99 to 172°). Through its 3 N, Sr2 shares edges with 3 Sr, and corners with 6 Sr (Sr–N–Sr 98 to 172°). That count leaves out Zn and Bi.", "The formation energy is relative to fcc Sr (ferromagnetic in r²SCAN+rVV10, unlike the real metal; the moments lower that metal by about 8 meV per Sr atom), hcp Zn, rhombohedral Bi and N₂ molecules.", "The relaxed crystal is itself among the listed phases, one built by analogy with a form of Sr₂ZnAsN.", "No moments survive from a start with parallel spins.", "The band gap is indirect, from Γ to a point near k = (0.33, 0.5, −0.24). The least direct gap lies at Γ. Here k is in the reciprocal axes of the conventional cell.", "Spin–orbit coupling changes the gap by at most a third, and on average narrows the direct gaps by under a third of the least one, so the bands are taken not to be inverted by it."]}, "run_times": {"relaxation_and_ground_state": ["The learned potential PET-MAD, first guess at the structure, which DFT may not use (10 atoms): 15 s on 4 vCPUs (AMD EPYC).", "Our DFT code, r²SCAN+rVV10 single point, 3 runs (10 atoms): from 11 s (50 k-points) to 24 s (144 k-points) on 4 vCPUs (AMD EPYC), summing to 51 s.", "Our DFT code, r²SCAN+rVV10 single point (10 atoms, 192 k-points): 14 s on 16 vCPUs (AMD EPYC).", "Our DFT code, r²SCAN+rVV10 relaxation (10 atoms, 72 k-points, 5 steps): 12 s on 16 vCPUs (AMD EPYC).", "Our DFT code, r²SCAN+rVV10 single point with band energies (10 atoms, 96 k-points, bands at 155 k-points): 15 s on 16 vCPUs (AMD EPYC).", "Our DFT code, r²SCAN+rVV10 single point with band energies (10 atoms, 96 k-points, bands at 15 k-points): 15 s on 4 vCPUs (AMD EPYC).", "Our DFT code, r²SCAN+rVV10+SOC single point with band energies, 2 runs (10 atoms, 50 k-points): 10 s (with a search for the band edges over many further k-points) and 11 s (bands at 12 k-points) on 16 vCPUs (AMD EPYC).", "Together these used 22 vCPU-minutes."]}}